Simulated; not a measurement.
{"formula": "C20H22CdN8O6", "space_group": "P-1", "property": "effective masses", "method": {"name": "r²SCAN+rVV10 without spin–orbit coupling or phonons, as the bare bands' conductivity masses, averaged over each edge's carriers at 300 K", "program": "The DFT code and BoltzTraP2 26.3.1"}, "notes": ["A carrier's mass is the harmonic mean over directions.", "The distance to the next band is the least at one k-point, among the states within 0.1 eV of the edge.", "A density-of-states mass gives the effective density of states at 300 K, and can lie under the conductivity mass where a band isn't parabolic.", "Coordinates of k are in the reciprocal axes of the conventional cell.", "The remaining notes are on the crystal's structure and ground state.", "The gap in r²SCAN+rVV10 is typically 20 to 30% too narrow, by our tests."], "caution": "Some of these results are doubtful; see the notes after them.", "structure": {"cell": {"a": 5.572, "b": 9.634, "c": 11.041, "alpha": 69.09, "beta": 79.4, "gamma": 83.13}, "sites": [["Cd", "1a", 0, 0, 0], ["C", "2i", 0.0161, 0.6035, 0.2054], ["C", "2i", 0.0426, 0.5357, 0.7075], ["C", "2i", 0.0939, 0.3929, 0.3941], ["C", "2i", 0.1643, 0.1201, 0.2013], ["C", "2i", 0.2129, 0.6735, 0.2185], ["C", "2i", 0.2949, 0.4578, 0.4061], ["C", "2i", 0.3538, 0.5967, 0.3188], ["C", "2i", 0.4508, 0.3161, 0.1153], ["C", "2i", 0.4668, 0.8666, 0.1337], ["C", "2i", 0.4768, 0.1151, 0.3283], ["O", "2i", 0.0601, 0.1658, 0.1019], ["O", "2i", 0.1443, 0.1931, 0.5807], ["O", "2i", 0.1521, 0.8051, 0.5229], ["N", "2i", 0.0254, 0.2516, 0.4895], ["N", "2i", 0.2647, 0.8146, 0.1322], ["N", "2i", 0.3464, 0.1859, 0.2171], ["N", "2i", 0.3539, 0.0797, 0.8681], ["H", "2i", 0.0865, 0.3392, 0.8746], ["H", "2i", 0.1095, 0.0197, 0.2846], ["H", "2i", 0.1932, 0.5909, 0.7165], ["H", "2i", 0.3406, 0.3548, 0.0365], ["H", "2i", 0.3433, 0.9287, 0.7049], ["H", "2i", 0.4016, 0.3976, 0.4834], ["H", "2i", 0.3744, 0.0235, 0.3999], ["H", "2i", 0.3613, 0.7125, 0.922], ["H", "2i", 0.451, 0.4039, 0.1564], ["H", "2i", 0.5089, 0.6494, 0.3268], ["H", "2i", 0.4998, 0.1957, 0.3731]], "relaxed_in": "r²SCAN+rVV10", "starting_structure": "a measured one from the Crystallography Open Database"}, "values": {"electron_mass_mₑ": 5.8, "electron_masses_by_direction_mₑ": {"at 26° from [110]": 3.6, "at 23° from [1−10]": 5.5, "at 6° from c": 18}, "electron_density_of_states_mass_mₑ": 5.0, "effective_density_of_conduction_states_at_300_K_per_cm3": 2.8e+20, "conduction_bottom_at": "zone-boundary point k = (0.5, 0.5, 0.5)", "distance_to_the_next_conduction_band_eV": 0.01, "hole_mass_mₑ": 8.0, "hole_masses_by_direction_mₑ": {"at 14° from [110]": 4.2, "at 24° from [1−1−1]": 9.8, "at 13° from [1−11]": 30}, "hole_density_of_states_mass_mₑ": 6.9, "effective_density_of_valence_states_at_300_K_per_cm3": 4.6e+20, "valence_top_at": "zone-boundary point k = (0, 0.5, 0)", "distance_to_the_next_valence_band_eV": 0.0}, "ground_state": {"method": "r²SCAN+rVV10", "program": "dft", "energy_above_hull_meV_per_atom": 315, "magnetic_order": "none"}, "notes_on_the_results": {"notes": ["The remaining notes are on the crystal's structure and ground state.", "Its volume ends 7% smaller than in the measured structure from which it began. The calculation leaves out thermal and zero-point expansion."], "on_the_method": {"known_error": "We have no test on bands as narrow as its electrons' and holes', whose masses depend strongly on the functional, and whose real carriers often hop as small polarons."}}, "run_times": {"this_property": ["r²SCAN+rVV10 single point with band energies, 5 runs (57 atoms, 24 k-points): from 13 s (bands at 14 k-points) to 54 s (bands at 320 k-points) on 16 vCPUs (AMD EPYC), summing to 3.0 min.", "BoltzTraP2, band interpolation and Boltzmann transport (57 atoms, 4 bands, 330 irreducible k-points): 5 s on 4 vCPUs (AMD EPYC).", "Together these used 48 vCPU-minutes."]}}